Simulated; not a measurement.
{"formula": "Ba2Ni3F10", "space_group": "C2/m", "property": "orbital make-up of the electronic states", "method": {"name": "r²SCAN+U (U = 2.4 eV on Ni), with Löwdin's projections of the states", "program": "our DFT code", "known_error": "In our tests on eleven compounds of Cr to Ni, VASP's U, which acts on other orbitals than our DFT code's, gave the d states 1 to 9 points more of the valence edge, in one made the lowest empty state another band's, and moved the d states' centre up by up to 0.4 eV and the anion's p down by up to 0.6 in the five where those were compared, while another choice of orbitals often changes a share by 10 to 60% of itself."}, "notes": ["Our DFT code projects the states on free atoms' orbitals, made orthogonal by Löwdin's method, and our own script averages over energy, so counts and shares are approximate.", "A shell's centre is the mean energy of the middle 80% of its filled states, over all its element's atoms, and its marks are the means around their 10% and 90% points. Its count includes its share of the bonds, so a formally empty shell has one too.", "What a shell has below the lowest energy that is counted, as in the 2s bands of N, O and F, is left out, so its count can be short.", "Energies are from the valence-band top, and states are counted down to −12 eV, or −17 for Ba 5p. A shell may have gaps between its marks, so its centre is a mean and needn't be a level. Weight in a distant band can pull a mark far out, and the centre too.", "The U lowers the filled states of the shell that it acts on and raises the empty ones, so these figures depend on its size.", "The shares of the highest filled and the lowest empty state are means over any states that are degenerate with them. Those within 0.3 eV can differ, since a flatter band nearby can outweigh that state.", "The rest of the states lies in shells that aren't named, such as most elements' outer s, or in no orbital, as between the atoms. Most metals' empty p shells aren't projected on, so their neighbours' counts and shares take in part of that weight.", "The empty d shell of Ba is projected on for the shares, and not for the counts.", "The d shell of Ba is wide enough to take in part of the neighbours' states, so its weight in the filled states can be too high.", "These states are calculated without spin–orbit coupling, which would split Ba 5p.", "The remaining notes are on the crystal's structure and ground state.", "In our tests on five chlorides and bromides, the gap in r²SCAN with a U was up to 1.5 eV too narrow. We have tested no fluoride, whose gap may be several eV too narrow.", "r²SCAN+U can choose the wrong magnetic order, or give one to a crystal that really has none."], "structure": {"cell": {"a": 18.574, "b": 5.948, "c": 7.811, "beta": 111.76}, "sites": [["Ba", "4i", 0.1146, 0, 0.7213], ["Ba", "4i", 0.2181, 0, 0.3145], ["Ni", "4g", 0, 0.2465, 0], ["Ni", "4i", 0.3225, 0, 0.9811], ["Ni", "4i", 0.4258, 0, 0.5398], ["F", "4e", 0.25, 0.25, 0], ["F", "4h", 0, 0.2729, 0.5], ["F", "4i", 0.0171, 0, 0.1839], ["F", "4i", 0.2631, 0, 0.7155], ["F", "4i", 0.3669, 0, 0.2565], ["F", "4i", 0.4798, 0, 0.8155], ["F", "8j", 0.1119, 0.2408, 0.0293], ["F", "8j", 0.1492, 0.2609, 0.4741]], "relaxed_in": "r²SCAN+U (U = 2.4 eV on Ni)", "starting_structure": "a measured one from the Crystallography Open Database"}, "values": {"filled_shells": {"Ba 5p": {"electrons_per_atom": 6.0, "centre_eV": -9.79, "lower_mark_eV": -10.0, "upper_mark_eV": -8.7}, "Ni 3d": {"electrons_per_atom": 8.1, "centre_eV": -1.66, "lower_mark_eV": -4.7, "upper_mark_eV": -0.3}, "F 2p": {"electrons_per_atom": 5.8, "centre_eV": -2.84, "lower_mark_eV": -4.7, "upper_mark_eV": -1.0}}, "shares_within_0.3_eV_of_the_valence_band_top_percent": {"Ni 3d": 68, "F 2p": 31, "the rest": 1}, "shares_within_0.3_eV_of_the_conduction_band_bottom_percent": {"Ni 3d": 88, "F 2p": 8, "Ba 5d": 1, "the rest": 3}, "shares_of_the_highest_filled_state_percent": {"Ni 3d": 50, "F 2p": 49}, "shares_of_the_lowest_empty_state_percent": {"Ni 3d": 88, "F 2p": 6, "Ba 5d": 1, "the rest": 5}}, "ground_state": {"method": "r²SCAN+U", "program": "our DFT code", "energy_above_hull_meV_per_atom": 0, "magnetic_order": "antiferromagnetic"}, "notes_on_the_results": {"notes": ["The highest energy at which Ba 5p holds most of the states is −9.54 eV, and the next band begins 3.75 eV above that."]}, "run_times": {"this_property": ["Our DFT code, r²SCAN+U single point with density of states (60 atoms, 5×5×5 k-mesh, 10×10×10 k-mesh for the density of states, spin-polarised): 37 min on 16 vCPUs (AMD EPYC).", "Our DFT code, r²SCAN+U single point with density of states (60 atoms, 5×5×5 k-mesh, 10×10×10 k-mesh for the density of states, spin-polarised): 11 min on 32 vCPUs (AMD EPYC).", "Together these used 15 vCPU-hours.", "Of these, the runs added for the analysis of the shells (methods run: r²SCAN+U) used 9.9 vCPU-hours.", "Of these, the runs added for the analysis of the band edges (methods run: r²SCAN+U) used 5.6 vCPU-hours.", "A calculation may also rest on runs that weren't added for it."]}}